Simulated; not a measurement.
{"property": "core-level binding energies and their shifts (XPS)", "surface": "hydroxylated anatase TiO₂(001), with 4.7 terminal OH per nm²", "species": "What this step leaves on the surface.", "step": "First ligand exchange, on hydroxylated anatase TiO₂(001), with 4.7 terminal OH per nm²: Ti(NEt₂)₄ binds at O–H and loses NEt₂ as HNEt₂", "equation": "O–H* + Ti(NEt₂)₄ → O–Ti(NEt₂)₃* + HNEt₂", "notation": "A star marks what is bound to the surface. NEt₂ is diethylamido.", "molecules": ["Ti(NEt₂)₄, tetrakis(diethylamido)titanium", "HNEt₂, diethylamine"], "structure_from": "r²SCAN+rVV10 in our DFT code relaxed it, after a search with a learned potential. In that functional the step's energy is -1.93 eV, where a negative one is downhill. That doesn't show that the step occurs, and the product may have lower forms.", "series": ["Core levels after a step on several surfaces: Ti(NEt₂)₄ binds at X–H and loses NEt₂ as HNEt₂, changing the surface", "Core levels after a step on hydroxylated anatase TiO₂(001), with 4.7 terminal OH per nm²: TiL₄ binds at O–H and loses L as HL, changing the ligand L", "Core levels after a step on hydroxylated anatase TiO₂(001), with 4.7 terminal OH per nm²: Ti(NEt₂)₄ loses one NEt₂ after another, the first as it arrives from the gas, changing the number of ligands already lost"], "slab": "The slab was cut from the bulk crystal, with 4 trilayers, of which the lowest 2 are held. Split water has opened every third row of its Ti–O–Ti bridges, at places that were sought with the learned potential PET-MAD and ranked in r²SCAN+rVV10. Its back has the same ending, which is held too. Here its cell has 78 O, 37 Ti, 41 H, 12 C and 3 N in all, on 1.28 nm², which makes 0.78 of the added species per nm². The spacing of the opened rows is this cell's, and the slab leaves out the real clean face's reconstruction. One OH in six gives no hydrogen bond.", "definition": "A binding energy is the energy that takes one electron out of that atom's core shell, with the other electrons relaxed and the nuclei held, as in the main line of an X-ray photoelectron spectrum (XPS). It counts from the clean face's vacuum level, with the substrate's own lines held where they are on the clean face, as spectra are aligned in practice. A measured spectrum counts from the sample's Fermi level, and so lies several eV lower, so it's the distances between the lines here, the substrate's included, that compare with one. A shift is this line less the other, so that a positive one is a higher binding energy. Its initial-state part is the change in the depth of the shell's Kohn–Sham level without a hole, and its final-state part is the rest, which is negative where the hole is better screened. Satellites, multiplets and vibrations are left out.", "method": "Plane-wave PAW DFT in VASP 6.6.1, in r²SCAN, HSE06 and PBEsol, all on that one structure, with a cutoff of 450 eV, real-space projectors, Gaussian smearing of 0.05 eV, a shifted 2×2 mesh, and the Coulomb kernel cut off across the vacuum. The PAW files are O, Ti_sv, H, C and N_GW. Each energy is the difference of two self-consistent total energies, with and without the hole (ΔSCF). The hole is spherical and has no spin, and the rest of the core is frozen. The runs have no spin. The electron leaves the slab. Our own classical correction turns the thin slab, with a hole in every cell, into a thick solid with one hole. It treats the hole as a charge in a layered dielectric (after Komsa and Pasquarello, Phys. Rev. Lett. 110, 095505, 2013), whose permittivity is the slab's own answer to a field in r²SCAN. With a hole the bands' fillings are held, with few or no empty bands, so VASP's warnings of too few bands and of their order are expected. The energy is minimised until a step gains under 3 meV, or for at most 16 steps (twice, if those still gain over 30), in PBEsol from the ground state's orbitals, and then in each other functional from the last one's. That aims at the state which grows out of the ground state, though where the hole pulls an empty level down, electrons can drift into it. HSE06 took one point of that mesh, plus r²SCAN's change from there to the whole mesh. Charges are Bader's, from critic2, and count the hole's own. They're only a rough guide to a shift, since a hole makes its atom's basin swell, and the border between two atoms of one element moves easily. So a species' gain of Bader electrons overstates what the hole draws from the slab, most of all where its atom is bonded to the surface. A bond here is a distance within about 0.4 Å of the sum of two covalent radii.", "scale": "The calculation gives only differences, so each functional is made to match one measured line of each element, which no shift depends on: Ti 2p3/2 at 453.8 eV from the Fermi level in titanium (as given by the X-Ray Data Booklet), with HSE06 made to match r²SCAN on TiCl4 gas instead; N 1s at 405.52 eV in NH3 gas (as given by Jana and Herbert, 2023); C 1s at 290.84 eV in CH4 gas (as given by Wang and Chong, 2025); O 1s at 539.9 eV in H2O gas (as given by Ozaki et al., 2016). ", "known_errors": "Our lab check was on OH, water and small molecules on oxides, half of them on TiO₂. r²SCAN missed 14 measured shifts between two lines of one element in one sample by 0.30 eV on average, or 11% of their mean size (HSE06 by 0.31 eV and PBEsol by 0.29 eV), and by 1.1 at most, and had the right sign in 14 of the 14 of 0.2 eV or more. It missed 4 distances between lines of unlike elements by 0.34 eV on average, or 0.16% (HSE06 by 0.26 eV and PBEsol by 0.53 eV), and by 0.5 at most. That met our own marks. It had no case like this one, with such a species on this sort of substrate, so these values' errors may be larger. A transition metal's own line in a compound is less sure: r²SCAN missed 6 measured shifts of Ti, Cr, Fe and Co between gases by 0.45 eV on average, or 18% (HSE06 by 0.30 eV). The scale of Ti is set in a metallic crystal, and carries over to other materials less well. On such scales r²SCAN's binding energies of gases were off from measurements by -0.1 to +0.1 eV for Sn, -1.2 to -0.3 eV for Ti, -1.1 to -0.3 eV for Cr, +0.3 to +0.4 eV for Fe and +0.2 to +0.9 eV for Co (at most 0.3%), and no other element was tested. A distance between such a line and another element's has that error too, and shifts between like compounds should be surer. On the molecules by which we chose the PAW files, r²SCAN's shifts differed on average from those of all-electron PySCF, whose whole core relaxes, by 0.09 eV for Ti (3%; 3 molecules; 0.10 eV in the final-state part alone), 0.04 eV for N (1%; 8 molecules; 0.02 eV in the final-state part alone), 0.05 eV for C (1%; 10 molecules; 0.03 eV in the final-state part alone) and 0.03 eV for O (2%; 8 molecules; 0.05 eV in the final-state part alone). In tests on a few insulators and semiconductors, a line moved by 0.03 eV on average and 0.16 at most with the holes twice as far apart, at the same coverage (21 holes, in PBEsol); by 0.03 eV on average and 0.10 at most with a thicker slab (9 holes, in PBEsol); by 0.01 eV on average and 0.08 at most with a finer k-mesh (15 holes, in PBEsol); by 0.03 eV on average and 0.13 at most with a cutoff of 600 eV and exact projectors (9 holes, in r²SCAN). Between our thin slabs of one compound, the distance of the substrate's own lines from each other varies by up to about 0.4 eV (0.7 in SrTiO₃). No shift of a surface species from a free molecule was checked against measurements, and such a one also has the error of the face's vacuum level. The lines are for this coverage, and include the field of the species in the other cells. In three PBEsol tests outside metals, a quarter of the coverage moved a line by 0.14 to 0.37 eV, or 14 to 27% of the species' change to the vacuum level. A line also depends on its structure: bonds 0.02 Å shorter moved one molecule's Hf 4f by 0.22 eV.", "substrate": {"about": "Its own lines are of a hole on one atom near the clean slab's middle, which is only 5 Å under its outermost atoms, moved by their initial-state shifts to the mean of that element's atoms there.", "binding_energy_eV": {"Ti 2p3/2": {"r²SCAN": 463.5, "HSE06": 463.84, "PBEsol": 463.03}, "O 1s": {"r²SCAN": 535.65, "HSE06": 535.76, "PBEsol": 535.69}}, "standard_deviation_of_those_atoms'_levels_in_r²SCAN_eV": {"Ti": 0.06, "O": 0.12}, "electronic_permittivity_in_the_slab's_middle_in_r²SCAN": 5.7, "change_of_the_vacuum_level_from_the_clean_face's_in_r²SCAN_eV": -0.64}, "lines": [{"line": "Ti 2p3/2", "atom": "Ti1", "which_is": "Ti in C12H30N3Ti, bonded to 3 N, and to O of the surface", "atoms_like_it_with_itself": 1, "bond_lengths_ang": {"N": [1.88, 1.88, 1.89], "surface O": [1.97]}, "height_over_the_clean_face's_outermost_heavy_atom_ang": 2.0, "binding_energy_eV": {"r²SCAN": 460.78, "HSE06": 460.75, "PBEsol": 460.49}, "shifts": [{"from": "the substrate's own line", "eV": {"r²SCAN": -2.72, "HSE06": -3.09, "PBEsol": -2.54}, "initial-state_part_in_r²SCAN_eV": -2.86, "final-state_part_in_r²SCAN_eV": 0.14}, {"from": "free Ti(NEt2)4's Ti bonded to 4 N", "eV": {"r²SCAN": 0.4, "HSE06": 0.38, "PBEsol": 0.36}, "initial-state_part_in_r²SCAN_eV": 1.11, "final-state_part_in_r²SCAN_eV": -0.71}], "in_r²SCAN": {"bader_charge_without_and_with_the_hole_e": [2.03, 1.77], "species'_gain_of_bader_electrons_with_the_hole": 0.18, "correction_for_the_hole's_images_already_included_eV": 3.07}}, {"line": "N 1s", "atom": "N2", "which_is": "N in C12H30N3Ti, bonded to 2 C and Ti", "atoms_like_it_with_itself": 3, "bond_lengths_ang": {"C": [1.45, 1.47], "Ti": [1.89]}, "height_over_the_clean_face's_outermost_heavy_atom_ang": 3.0, "binding_energy_eV": {"r²SCAN": 402.65, "HSE06": 402.7, "PBEsol": 402.82}, "shifts": [{"from": "free Ti(NEt2)4's N bonded to 2 C and Ti", "eV": {"r²SCAN": 0.2, "HSE06": 0.18, "PBEsol": 0.19}, "initial-state_part_in_r²SCAN_eV": 1.04, "final-state_part_in_r²SCAN_eV": -0.84}], "in_r²SCAN": {"bader_charge_without_and_with_the_hole_e": [-1.22, -1.18], "species'_gain_of_bader_electrons_with_the_hole": 0.13, "correction_for_the_hole's_images_already_included_eV": 3.1}}, {"line": "C 1s", "atom": "C3", "which_is": "C in C12H30N3Ti, bonded to 2 H, N and C", "atoms_like_it_with_itself": 6, "bond_lengths_ang": {"H": [1.09, 1.1], "N": [1.45], "C": [1.53]}, "height_over_the_clean_face's_outermost_heavy_atom_ang": 4.0, "binding_energy_eV": {"r²SCAN": 290.65, "HSE06": 290.69, "PBEsol": 290.65}, "shifts": [{"from": "free Ti(NEt2)4's C bonded to 2 H, N and C", "eV": {"r²SCAN": -0.03, "HSE06": -0.03, "PBEsol": -0.04}, "initial-state_part_in_r²SCAN_eV": 0.69, "final-state_part_in_r²SCAN_eV": -0.72}], "in_r²SCAN": {"bader_charge_without_and_with_the_hole_e": [0.42, -0.72], "species'_gain_of_bader_electrons_with_the_hole": 0.1, "range_of_the_like_atoms'_initial-state_shifts_from_this_one_eV": [0.0, 0.09], "correction_for_the_hole's_images_already_included_eV": 3.24}}, {"line": "C 1s", "atom": "C4", "which_is": "C in C12H30N3Ti, bonded to 3 H and C", "atoms_like_it_with_itself": 6, "bond_lengths_ang": {"H": [1.09, 1.09, 1.09], "C": [1.52]}, "height_over_the_clean_face's_outermost_heavy_atom_ang": 2.8, "binding_energy_eV": {"r²SCAN": 289.77, "HSE06": 289.79, "PBEsol": 289.76}, "shifts": [{"from": "free Ti(NEt2)4's C bonded to 3 H and C", "eV": {"r²SCAN": -0.18, "HSE06": -0.18, "PBEsol": -0.21}, "initial-state_part_in_r²SCAN_eV": 0.66, "final-state_part_in_r²SCAN_eV": -0.84}], "in_r²SCAN": {"bader_charge_without_and_with_the_hole_e": [0.03, -1.09], "species'_gain_of_bader_electrons_with_the_hole": 0.08, "range_of_the_like_atoms'_initial-state_shifts_from_this_one_eV": [-0.12, 0.08], "correction_for_the_hole's_images_already_included_eV": 3.08}}, {"line": "O 1s", "atom": "O5", "which_is": "surface O bonded to Ti, and to Ti of the species", "atoms_like_it_with_itself": 1, "bond_lengths_ang": {"Ti": [1.78], "species Ti": [1.97]}, "hydrogen_bonds": ["accepted from O, 1.58 Å from the H"], "height_over_the_clean_face's_outermost_heavy_atom_ang": 0.1, "binding_energy_eV": {"r²SCAN": 535.53, "HSE06": 535.58, "PBEsol": 535.61}, "shifts": [{"from": "the substrate's own line", "eV": {"r²SCAN": -0.12, "HSE06": -0.17, "PBEsol": -0.08}, "initial-state_part_in_r²SCAN_eV": -0.39, "final-state_part_in_r²SCAN_eV": 0.27}], "in_r²SCAN": {"bader_charge_without_and_with_the_hole_e": [-1.17, -0.74], "correction_for_the_hole's_images_already_included_eV": 2.77}}], "agreement_of_the_functionals": {"shifts_whose_sign_they_agree_on": 4, "shifts_whose_sign_they_disagree_on": 0, "other_shifts_within_0.1_eV_of_zero_in_one_or_more": 2, "their_mean_span": "0.12 eV, or 20% of the shifts' mean size"}, "clean_face's_top_atoms'_binding_energies_in_r²SCAN_eV": ["O bonded to H and Ti, 0.1 Å deep: 536.17", "O bonded to H and Ti, 0.1 Å deep: 536.97", "Ti bonded to 5 O, 1.7 Å deep: 463.21", "O bonded to 2 Ti, 0.9 Å deep: 535.73", "O bonded to 3 Ti, 1.9 Å deep: 535.79", "O bonded to 3 Ti, 3.5 Å deep: 535.63"], "structure": {"about": "In Å, with z along the outward normal. The atoms with lines are numbered, and the rest of the species and the slab's nearest atoms follow.", "cell_ang": [[11.325, 0.0, 0.0], [0.0, 11.325, 0.0], [0.0, 0.0, 28.0]], "atoms": ["Ti1 0.00 0.00 0.00", "N2 0.29 -1.60 0.96", "C3 1.22 -1.92 2.02", "C4 3.79 0.98 0.75", "O5 0.12 -0.29 -1.94", "C -0.24 -4.03 0.52", "C -0.75 -2.60 0.69", "C 0.57 -2.00 3.40", "H 0.09 -4.44 1.47", "H 0.59 -4.07 -0.19", "H -1.04 -4.66 0.13", "H -1.51 -2.59 1.48", "H -1.28 -2.30 -0.23", "H 1.74 -2.87 1.80", "H 1.99 -1.14 2.03", "H -0.19 -2.78 3.44", "H 0.10 -1.05 3.65", "H 1.32 -2.23 4.16", "C -3.85 -0.31 1.26", "C -2.50 0.24 1.72", "N -1.64 0.67 0.64", "C -2.15 1.75 -0.20", "C -2.45 3.06 0.53", "H -4.44 0.45 0.75", "H -4.42 -0.65 2.12", "H -3.71 -1.15 0.58", "H -1.96 -0.52 2.29", "H -2.67 1.07 2.42", "H -3.05 1.42 -0.72", "H -1.41 1.95 -0.99", "H -3.26 2.94 1.25", "H -2.76 3.82 -0.19", "H -1.57 3.44 1.06", "C 1.35 3.73 0.17", "C 1.26 2.56 1.15", "N 1.30 1.26 0.52", "C 2.55 0.90 -0.14", "H 2.27 3.69 -0.42", "H 1.32 4.68 0.69", "H 0.50 3.70 -0.53", "H 2.07 2.64 1.89", "H 0.32 2.62 1.71", "H 2.46 -0.13 -0.51", "H 2.71 1.53 -1.03", "H 4.64 0.56 0.21", "H 4.03 2.01 1.01", "H 3.65 0.41 1.67", "H 0.35 9.48 -2.16", "Ti 0.24 0.64 -3.45", "O 3.99 2.35 -2.90", "O -3.49 2.38 -2.94", "O 0.57 8.52 -2.32", "O -3.95 -0.43 -2.21", "O 0.24 2.36 -2.93", "O 4.43 -0.45 -2.21", "H 4.13 -1.41 -2.15", "H -3.54 -1.96 -2.04", "O -1.67 0.41 -3.94", "O 2.14 0.37 -3.92", "O -3.44 -2.95 -2.07", "H -4.92 -0.47 -2.03", "Ti 4.04 0.66 -3.56", "Ti -3.55 0.71 -3.60", "H 2.63 -2.80 -2.06", "O 0.23 5.64 -2.88", "Ti 0.25 4.03 -3.70", "O -3.54 -5.67 -2.91", "Ti 0.26 7.32 -3.59", "O 3.59 -2.86 -2.23", "O 0.24 0.19 -5.47"]}, "run_times": ["the ground state of a slab in VASP, in PBEsol and then r²SCAN, with its answer to a field (171 atoms): 1,987 s on 16 vCPUs (Intel Xeon).", "the ground state of a slab in VASP, in PBEsol and then r²SCAN and then HSE06 (171 atoms): 4,714 s on 16 vCPUs (AMD EPYC).", "a core hole of a slab in VASP, in PBEsol and then r²SCAN, 5 runs (171 atoms): 656 to 1,466 s each on 16 vCPUs (AMD EPYC, Intel Xeon).", "a core hole of a slab in VASP, in PBEsol and then r²SCAN and then HSE06, 5 runs (171 atoms): 2,583 to 3,573 s each on 16 vCPUs (AMD EPYC, Intel Xeon)."]}